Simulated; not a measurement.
{"film": "amorphous Ga–Zn oxide (Ga:Zn = 1:5)", "defect": "an oxygen vacancy", "method": "Plane-wave PAW DFT in VASP 6.6.1, with the potentials In_d, Ga_d_GW, Zn, O and H, at 450 eV, in a periodic amorphous cell of about 72 metal atoms, made self-consistent at the one k-point (¼, ¼, ¼). Each run begins with a rough one in PBEsol, which in a charged cell gives a BRMIX warning, as it starts from neutral atoms. Every run is a single point at a structure that r²SCAN relaxed in our DFT code, in a cell that a learned potential had quenched. A defect's structure is a minimum from a search about one site. It needn't be the lowest there, nor its charge the stable one. The cell has one defect for about 100 O, and a uniform background cancels any charge. Its O are matched to the perfect film's by the least movement, which also names any vacant site, and a distance from the defect is from the nearest of that site and its H. The O K edge is the absorption of X-rays by one O's 1s electron, in the dipole approximation, as the mean of three polarisations. The cell is made self-consistent, without spin, with a whole 1s electron or half of one taken from that O and from the cell, in the meta-GGA r²SCAN or LAK. With that density held, the empty levels are found at four special k-points. A line's energy is its level, plus the cost in total energy of the whole hole in the same functional, plus one constant for each method, which puts crystalline ZnO's highest peak at 537.6 eV, the median of seven published spectra, which span 1.1 eV. Lines are Gaussians, 1 eV wide at half height, and there are no vibrations or excitations of a second electron. Everything is for 528 to 548 eV. The edge is where the cross-section first reaches 0.25 Mb, the mean energy is weighted by it, and a peak is a maximum that stands out by 3% of the highest. An initial-state shift is the depth of r²SCAN's 1s level with no hole, less the mean in the perfect cell. For that, the levels of the half of the atoms that lie furthest from the defect are aligned with the perfect cell's. The O is the hydroxyl's, or at a vacancy the one within 4 Å whose level the vacancy changes most, up or down. It's compared with the O at the same site of the perfect film. A film's spectrum would be the mean over all its O. The initial-state shifts aren't corrected for the charged defect's periodic images or background. In, Ga and Zn count as bonded to O within 2.65, 2.35 and 2.5 Å, and to H within 2.45, 2.2 and 2.25, and H to O within 1.3.", "film's_making": "The film is modelled by 7 cubic, periodic and stoichiometric cells of 150 atoms, with no surface and no hydrogen of their own. A learned potential cooled each from a melt, at 30 K/ps from 1,900 to 700 K, at no pressure. Most compositions were cooled more slowly, but those like this one then tend to crystallise. 1 more of this film's cells was dropped for beginning to crystallise. r²SCAN relaxed the cells to zero pressure, though a cube keeps a shear stress of about 1 GPa, and aged them: it put a vacancy (neutral, and +2) or a proton at each O, or a hydride beside each metal atom, relaxed, undid that and relaxed again, and kept any form that was over 0.04 eV lower with no O–O or metal–metal bond. A wider search can still find lower ones. A sputtered or ALD film isn't made so, and its structure may differ.", "known_errors": "At three sites in r²SCAN with a whole hole, a 3×3×3 mesh in place of the four k-points changed the cross-section by 1% on average, and moved the edge and peaks by at most 0.1 eV, though a faint peak can come or go. No larger cell was tried, and no second code has repeated a spectrum.", "lab_check": "Six measured peaks of crystalline β-Ga₂O₃, In₂O₃ and Mg(OH)₂ were compared with our nearest ones. On the scale that we had fixed beforehand, from the highest peaks of ZnO and MgO, r²SCAN's with a whole hole were 1.0 eV off on average, or 30% of the peaks' spacing, which misses our bar of 15%. That matched different peaks of MgO, so after seeing the spectra we set the scale here on ZnO alone. On it the miss is 0.5 eV (15%) with a whole hole in either functional, which is no fresh test. Half a hole does as well on the oxides, but gives no separate first peak in the hydroxide. The heights weren't checked, and we found no measured spectrum of a film like these or of a defect.", "series": "O K edges: oxygen vacancies in amorphous Ga–Zn oxide (Ga:Zn = 1:5)", "cell": {"name": "cell 5, site 117", "atoms_with_no_defect": "Ga12 Zn60 O78", "side_Å": 12.34, "film's_density_g/cm³": 5.27}, "charge": "+2", "metals_about_the_vacant_site_in_the_perfect_film": "Zn4", "atoms_within_4_Å_of_the_defect_or_described_below,_by_their_numbers_in_this_cell,_xyz_in_Å": "the vacant site: 0.00 0.00 0.00; Zn 31: -1.14 0.88 0.58; O 95: 0.45 1.63 -0.64; Zn 41: 0.91 -1.36 0.89; O 89: -0.25 -0.17 1.86; Zn 39: -1.04 -0.05 -1.98; O 134: 2.41 -0.66 -0.13; Zn 52: 1.86 0.58 -1.61; O 90: -2.24 1.26 -1.15; O 82: 0.58 -0.10 -2.98; Zn 19: 1.27 2.73 0.69; O 143: -1.98 -1.72 -1.89; O 88: -1.23 -2.93 0.61; Zn 58: -1.00 2.97 -1.16; O 117: 2.32 1.68 1.94; O 111: -2.56 1.79 1.62; O 144: 0.69 -3.05 -1.66; Ga 3: -1.09 -3.21 -1.22; Zn 53: 3.39 0.28 1.23; Zn 20: 0.96 1.24 3.38; O 98: 1.35 -2.95 1.86; Zn 63: -0.97 -0.98 3.57; O 109: -0.54 3.74 0.88", "about_this_form": ["The film doesn't go back once this defect is undone, so its changes include a lasting rearrangement."], "O": "atom 109", "is": "the most changed O within 4 Å", "neighbours_(and_how_many_O_each_metal_has)": "Ga at 1.83 Å (4 O), Zn at 2.04 Å (4 O), Zn at 2.08 Å (4 O), Zn at 2.23 Å (5 O)", "from_the_defect_Å": 3.88, "in_the_perfect_film": "Ga at 1.90 Å (4 O), Zn at 2.00 Å (4 O), Zn at 2.03 Å (4 O), Zn at 2.12 Å (4 O)", "moved_from_there_Å": 0.23, "initial-state_shift_in_r²SCAN_eV": 0.0, "of_which_the_change_from_the_perfect_film_eV": -0.82, "absorption_in_the_perfect_film": {"cross-section_in_Mb_at_every_0.5_eV_from_528_eV": {"r²SCAN, whole hole": "0.00 0.00 0.00 0.00 0.00 0.00 0.00 0.01 0.05 0.19 0.53 0.96 1.33 1.40 1.18 1.05 0.92 0.84 0.86 0.79 0.64 0.53 0.51 0.48 0.45 0.44 0.42 0.40 0.39 0.40 0.42 0.43 0.45 0.49 0.48 0.42 0.37 0.36 0.35 0.33 0.34", "r²SCAN, half a hole": "0.00 0.00 0.00 0.00 0.00 0.00 0.01 0.03 0.11 0.25 0.45 0.73 1.08 1.29 1.34 1.25 1.11 1.12 1.09 0.97 0.83 0.79 0.73 0.64 0.59 0.56 0.52 0.48 0.47 0.49 0.49 0.53 0.59 0.61 0.54 0.48 0.45 0.42 0.39 0.39 0.39", "LAK, whole hole": "0.00 0.00 0.00 0.00 0.00 0.00 0.00 0.01 0.06 0.24 0.59 1.01 1.34 1.33 1.09 0.98 0.87 0.81 0.83 0.75 0.60 0.51 0.50 0.46 0.43 0.43 0.41 0.38 0.38 0.39 0.41 0.42 0.43 0.47 0.47 0.42 0.38 0.37 0.35 0.33 0.34"}, "peaks_in_eV_(and_Mb)": {"r²SCAN, whole hole": "534.3 (1.42), 544.7 (0.49)", "r²SCAN, half a hole": "535.0 (1.34), 544.3 (0.61)", "LAK, whole hole": "534.2 (1.38), 544.8 (0.48)"}, "edge_eV": {"r²SCAN, whole hole": 532.61, "r²SCAN, half a hole": 532.5, "LAK, whole hole": 532.52}, "mean_energy_eV": {"r²SCAN, whole hole": 538.6, "r²SCAN, half a hole": 538.88, "LAK, whole hole": 538.58}}, "absorption_with_the_defect": {"cross-section_in_Mb_at_every_0.5_eV_from_528_eV": {"r²SCAN, whole hole": "0.00 0.00 0.00 0.00 0.00 0.01 0.03 0.10 0.23 0.41 0.64 0.95 1.18 1.14 0.98 0.87 0.84 0.82 0.78 0.67 0.59 0.60 0.62 0.57 0.50 0.49 0.52 0.55 0.53 0.50 0.50 0.45 0.40 0.41 0.39 0.35 0.33 0.31 0.29 0.29 0.30", "r²SCAN, half a hole": "0.00 0.00 0.00 0.00 0.01 0.02 0.06 0.14 0.23 0.37 0.57 0.85 1.09 1.15 1.06 0.99 1.01 1.03 0.94 0.81 0.75 0.77 0.80 0.73 0.65 0.65 0.70 0.69 0.63 0.63 0.61 0.54 0.53 0.51 0.45 0.42 0.40 0.35 0.33 0.34 0.35", "LAK, whole hole": "0.00 0.00 0.00 0.00 0.00 0.01 0.04 0.12 0.27 0.44 0.68 0.97 1.13 1.06 0.94 0.86 0.81 0.78 0.73 0.63 0.57 0.59 0.60 0.54 0.47 0.46 0.49 0.52 0.52 0.49 0.48 0.43 0.40 0.41 0.38 0.34 0.33 0.31 0.28 0.29 0.30"}, "peaks_in_eV_(and_Mb)": {"r²SCAN, whole hole": "534.1 (1.19), 541.5 (0.55)", "r²SCAN, half a hole": "534.4 (1.15), 536.4 (1.03), 538.9 (0.80), 541.1 (0.71)", "LAK, whole hole": "534.0 (1.14), 538.8 (0.61), 541.7 (0.52)"}, "edge_eV": {"r²SCAN, whole hole": 532.05, "r²SCAN, half a hole": 532.08, "LAK, whole hole": 531.94}, "mean_energy_eV": {"r²SCAN, whole hole": 538.5, "r²SCAN, half a hole": 538.8, "LAK, whole hole": 538.46}}, "change_from_the_perfect_film_eV": {"edge": {"r²SCAN, whole hole": -0.56, "r²SCAN, half a hole": -0.42, "LAK, whole hole": -0.59}, "mean energy": {"r²SCAN, whole hole": -0.1, "r²SCAN, half a hole": -0.08, "LAK, whole hole": -0.12}}, "run_times": ["r²SCAN ground state, with core levels and field gradients, in VASP, 2 runs (149 to 150 atoms): 395 to 617 s each on 16 vCPUs (AMD EPYC).", "r²SCAN single point with a core hole, and its absorption at that density, in VASP, 2 runs (149 to 150 atoms): 1,143 to 1,427 s each on 16 vCPUs (Intel Xeon).", "r²SCAN single point with half a core hole, and its absorption at that density, in VASP, 2 runs (149 to 150 atoms): 1,117 to 1,122 s each on 16 vCPUs (AMD EPYC, Intel Xeon).", "LAK single point with a core hole, and its absorption at that density, in VASP, 2 runs (149 to 150 atoms): 1,242 to 1,544 s each on 16 vCPUs (AMD EPYC, Intel Xeon).", "LAK ground state, with core levels and field gradients, in VASP, 2 runs (149 to 150 atoms): 449 to 666 s each on 16 vCPUs (AMD EPYC, Intel Xeon)."]}